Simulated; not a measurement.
{"material": "amorphous SiO₂/largely crystalline HfO₂ with an oxide layer of 75% Ba and 25% Rb", "family": "dipole layers between amorphous silica and largely crystalline hafnia", "design": {"dopant": "Ba", "codopant": "Rb", "share": 25}, "added_cations_1e14_per_cm2": {"Ba": 5.44, "Rb": 1.81}, "method": "Learned potentials made this structure. NEP89 quenched the two films, and PET-MAD relaxed them, and then, with every mass set to 25 u, melted the middle of the stack at 5000 K, held it at 3200 K for 4.5 ps, cooled it to 1400 K in 9 ps and then to 100 K, and relaxed it. r²SCAN at 500 eV (PAW, Γ point, dipole correction) then relaxed it for up to 12 steps, towards 0.12 eV/Å. Atoms tagged 0 stayed where the potentials put them, and those tagged 2 moved as one body. The undoped stacks' and crystalline oxides' values were calculated beforehand in the DFT code, with the same PAW files. A threshold shift is the vacuum step of a blank, which is the same stack with a layer of HfO₂, less this stack's.", "check_against_measurements": "This method missed its check: for six elements, differences between mean shifts were 0.32 V off, where 0.25 was allowed and predicting no change gives 0.44. That supports a large change's direction, and not its size. The other quantities are unchecked. No measured shift was compared for Ba. No measured shift was compared for Rb.", "limits": "There is no silicon channel, gate metal or fixed charge, and the layer was put at the interface by hand. The potentials have no explicit long-range electrostatics. PET-MAD's energies favour large dipoles more than r²SCAN's do, so it probably exaggerates differences between layers. The slab's free faces can set its gap. The melt's height is fixed by an assumed volume for each oxide, which the added thickness mostly repeats.", "note": "This is one small glass. Its step scatters from glass to glass by 0.6 to 1.2 V, depending on the layer, so only the mean of many is a prediction. A state's shares are as the DFT code divides it among the atoms, and another division would give other shares.", "zero_of_the_shifts": "The blank only adds HfO₂ to HfO₂, which should shift nothing, yet its vacuum step lies 0.26 ± 0.05 V from that of the stack with no layer, for an unknown cause. So the zero of these shifts is unsure by about that much, and those from the blank were mostly more negative than the measured ones.", "threshold_shift_of_all_cells_V": {"mean": -1.419, "standard_error": 0.091, "cells": 123, "mean_from_the_stack_with_no_layer": -1.155}, "r2SCAN": {"vacuum_step_hafnia_less_silica_eV": -0.186, "slab_gap_eV": 3.925, "highest_filled_state_shares": {"O": 0.93, "Si": 0.05, "Hf": 0.0, "Ba": 0.0, "Rb": 0.02}, "lowest_empty_state_shares": {"O": 0.59, "Si": 0.05, "Hf": 0.08, "Ba": 0.26, "Rb": 0.01}, "threshold_shift_V": -1.71, "largest_force_left_eV_per_angstrom": 0.061, "dopants": {"Ba": {"effective_coordination_number": 4.67, "oxygen_bond_angstrom": 2.638, "share_of_its_oxygens_on_Si": 0.48, "share_of_its_oxygens_on_Hf": 0.52}, "Rb": {"effective_coordination_number": 5.52, "oxygen_bond_angstrom": 2.827, "share_of_its_oxygens_on_Si": 0.58, "share_of_its_oxygens_on_Hf": 0.42}}, "Si_O_Si_bridges": 46, "oxygens_on_one_Si": 5, "O_O_bonds": 0}, "structure_from_the_learned_potentials": {"cell_angstrom": [10.5, 10.5, 30.0], "elements": "O O O O Si Si O Si Si Si Si O O Si O O O O Si O O O Si O O O Si Si O Si Si Si Si O O O O Si O O O Si O Si O O O O Si O O O O O O Si Si O Si O O O O O Si O O O O Si O O Hf O O O O O O O O O O O O O O Hf O Hf O Hf O O Hf O O O O O Hf Hf O Hf O O O O O Hf O Hf Hf Hf O Hf O Hf O Hf O O O O O O Hf Hf Hf O Hf O O O Hf Hf Hf O O O O Hf Hf O O Ba O Ba Rb Ba Rb Ba Ba O O Ba O O O", "tags": "111001101011111101001001001001000101011101111011100000110100111010100101112111121122211222112212121121212222222112221212121211122212112121121112111111111111111", "positions_angstrom": [[1.507, 3.203, 10.651], [0.095, 5.92, 13.588], [1.817, 4.075, 13.09], [1.158, 9.436, 7.463], [10.282, 9.322, 8.269], [7.124, 5.625, 12.503], [3.596, 10.405, 13.291], [3.871, 9.848, 6.777], [1.238, 2.796, 12.207], [7.702, 5.45, 6.728], [3.928, 0.147, 9.725], [4.06, 6.698, 10.851], [1.184, 5.767, 11.159], [9.527, 7.202, 13.549], [4.777, 9.068, 15.189], [10.124, 2.64, 12.343], [6.388, 6.367, 6.529], [0.689, 10.29, 12.297], [8.786, 3.986, 9.122], [4.925, 8.612, 6.607], [10.209, 4.664, 9.361], [4.45, 1.598, 9.098], [5.206, 7.167, 7.29], [8.586, 10.182, 11.916], [5.641, 7.363, 8.855], [8.546, 9.056, 5.689], [3.54, 7.601, 12.066], [4.771, 2.083, 7.585], [7.656, 3.997, 5.994], [1.179, 4.642, 9.996], [1.164, 9.407, 5.851], [3.706, 4.853, 8.185], [9.131, 0.048, 6.092], [4.916, 4.889, 9.305], [3.899, 6.18, 7.25], [8.245, 3.213, 10.422], [9.299, 10.493, 7.722], [8.598, 3.042, 12.001], [6.246, 10.4, 13.328], [7.928, 6.801, 13.363], [9.624, 7.906, 7.808], [10.032, 9.478, 11.553], [2.514, 8.771, 11.774], [7.815, 0.4, 13.209], [4.984, 9.951, 10.639], [0.422, 7.996, 5.443], [2.589, 0.512, 10.574], [6.727, 6.116, 10.974], [5.391, 6.266, 10.049], [3.931, 3.467, 7.353], [6.352, 2.299, 7.453], [4.395, 0.877, 6.542], [0.125, 0.099, 5.386], [2.744, 9.601, 5.592], [9.797, 7.796, 15.004], [2.342, 10.472, 12.097], [9.46, 7.758, 6.173], [9.939, 7.989, 12.192], [7.792, 2.586, 6.799], [8.871, 6.288, 5.953], [5.828, 5.082, 13.227], [7.572, 1.967, 12.651], [8.312, 4.51, 12.57], [8.246, 1.367, 5.81], [4.921, 9.512, 13.658], [8.867, 2.793, 8.011], [2.169, 1.636, 12.749], [2.251, 5.004, 8.884], [7.91, 5.144, 8.334], [1.444, 5.616, 12.743], [3.472, 9.816, 8.365], [10.223, 9.403, 9.906], [1.928, 2.555, 19.098], [0.215, 7.028, 18.589], [1.405, 9.49, 24.612], [3.044, 4.437, 19.065], [8.206, 7.843, 18.924], [3.08, 9.527, 20.924], [3.078, 6.049, 21.012], [6.648, 5.992, 24.614], [2.784, 7.745, 19.079], [5.538, 2.54, 20.359], [1.72, 7.74, 22.795], [9.463, 9.495, 24.562], [9.459, 5.999, 24.569], [8.333, 0.323, 18.806], [0.508, 1.171, 19.326], [5.5, 0.742, 24.183], [4.25, 4.249, 22.602], [8.092, 5.996, 23.093], [5.639, 0.342, 18.733], [4.36, 7.749, 20.474], [4.25, 0.742, 22.597], [6.975, 4.244, 22.799], [6.931, 6.091, 18.907], [6.974, 0.744, 22.798], [2.994, 2.546, 20.905], [4.206, 6.002, 24.56], [8.711, 2.48, 20.876], [0.527, 4.101, 19.229], [5.504, 4.244, 24.186], [4.504, 0.757, 20.43], [6.974, 7.744, 22.801], [4.549, 4.275, 20.468], [1.723, 0.742, 22.795], [9.502, 0.744, 22.608], [9.462, 2.494, 24.564], [6.649, 9.494, 24.615], [1.72, 4.246, 22.789], [2.838, 9.492, 23.079], [4.207, 9.495, 24.552], [9.465, 0.605, 20.433], [1.83, 9.624, 19.151], [0.257, 0.742, 24.19], [9.501, 4.246, 22.61], [5.499, 7.743, 24.187], [1.383, 9.62, 17.248], [0.258, 4.243, 24.19], [5.581, 5.995, 20.607], [0.255, 7.741, 24.193], [0.232, 9.337, 20.329], [1.404, 5.989, 24.613], [8.281, 9.433, 20.994], [1.404, 2.496, 24.606], [5.445, 4.606, 18.422], [5.642, 7.836, 18.834], [3.864, 4.207, 17.071], [2.84, 5.994, 23.081], [8.09, 9.494, 23.091], [4.207, 2.494, 24.551], [9.445, 4.365, 20.476], [6.648, 2.493, 24.61], [5.578, 9.468, 20.906], [3.275, 5.842, 16.265], [8.092, 2.493, 23.089], [9.598, 7.642, 20.395], [2.839, 2.495, 23.076], [0.306, 6.02, 20.942], [8.316, 4.499, 18.835], [9.502, 7.741, 22.609], [8.245, 6.032, 20.891], [1.675, 5.977, 19.509], [6.87, 9.403, 19.398], [4.249, 7.742, 22.599], [7.376, 6.146, 16.962], [9.676, 5.505, 16.72], [2.698, 6.586, 13.122], [5.682, 6.654, 15.308], [3.679, 0.691, 16.355], [2.207, 7.966, 15.586], [7.195, 9.655, 9.466], [4.751, 2.732, 13.335], [6.885, 2.448, 18.008], [4.986, 3.171, 15.845], [2.347, 2.881, 17.19], [9.394, 9.697, 16.635], [8.556, 0.33, 14.589], [4.88, 8.07, 12.866], [3.056, 0.77, 18.981]]}, "structure_after_r2SCAN": {"cell_angstrom": [10.5, 10.5, 30.0], "elements": "O O O O Si Si O Si Si Si Si O O Si O O O O Si O O O Si O O O Si Si O Si Si Si Si O O O O Si O O O Si O Si O O O O Si O O O O O O Si Si O Si O O O O O Si O O O O Si O O Hf O O O O O O O O O O O O O O Hf O Hf O Hf O O Hf O O O O O Hf Hf O Hf O O O O O Hf O Hf Hf Hf O Hf O Hf O Hf O O O O O O Hf Hf Hf O Hf O O O Hf Hf Hf O O O O Hf Hf O O Ba O Ba Rb Ba Rb Ba Ba O O Ba O O O", "tags": "111001101011111101001001001001000101011101111011100000110100111010100101112111121122211222112212121121212222222112221212121211122212112121121112111111111111111", "positions_angstrom": [[1.449, 3.293, 10.695], [-0.016, 6.106, 13.532], [1.705, 4.223, 13.116], [1.158, 9.436, 7.463], [10.282, 9.322, 8.269], [7.012, 5.732, 12.556], [3.468, 10.533, 13.278], [3.871, 9.848, 6.777], [1.14, 2.935, 12.249], [7.702, 5.45, 6.728], [3.88, 0.165, 9.728], [3.986, 6.827, 10.856], [1.128, 5.866, 11.134], [9.38, 7.346, 13.555], [4.74, 9.375, 15.231], [10.032, 2.78, 12.395], [6.388, 6.367, 6.529], [0.582, 10.435, 12.252], [8.786, 3.986, 9.122], [4.925, 8.612, 6.607], [10.202, 4.685, 9.328], [4.45, 1.598, 9.098], [5.206, 7.167, 7.29], [8.478, 10.379, 11.801], [5.641, 7.363, 8.855], [8.546, 9.056, 5.689], [3.446, 7.746, 12.062], [4.771, 2.083, 7.585], [7.656, 3.997, 5.994], [1.155, 4.715, 9.996], [1.164, 9.407, 5.851], [3.706, 4.853, 8.185], [9.131, 0.048, 6.092], [4.862, 4.933, 9.357], [3.899, 6.18, 7.25], [8.213, 3.266, 10.428], [9.299, 10.493, 7.722], [8.512, 3.167, 12.023], [6.107, 10.566, 13.197], [7.794, 6.914, 13.401], [9.624, 7.906, 7.808], [9.916, 9.621, 11.526], [2.393, 8.894, 11.774], [7.683, 0.523, 13.128], [4.897, 9.911, 10.635], [0.422, 7.996, 5.443], [2.552, 0.611, 10.555], [6.62, 6.207, 11.027], [5.311, 6.335, 10.081], [3.931, 3.467, 7.353], [6.352, 2.299, 7.453], [4.395, 0.877, 6.542], [0.125, 0.099, 5.386], [2.744, 9.601, 5.592], [9.628, 7.934, 15.014], [2.242, 10.602, 12.08], [9.46, 7.758, 6.173], [9.758, 8.166, 12.212], [7.792, 2.586, 6.799], [8.871, 6.288, 5.953], [5.728, 5.159, 13.279], [7.47, 2.122, 12.676], [8.219, 4.642, 12.552], [8.246, 1.367, 5.81], [4.819, 9.694, 13.676], [8.867, 2.793, 8.011], [2.059, 1.755, 12.756], [2.251, 5.004, 8.884], [7.91, 5.144, 8.334], [1.346, 5.766, 12.737], [3.472, 9.816, 8.365], [10.181, 9.44, 9.898], [1.21, 2.927, 19.027], [-0.56, 7.366, 18.536], [0.632, 9.887, 24.564], [2.315, 4.828, 18.976], [7.46, 8.246, 18.912], [2.314, 9.927, 20.872], [2.329, 6.419, 20.96], [5.874, 6.388, 24.567], [2.032, 8.123, 19.044], [4.77, 2.951, 20.322], [0.946, 8.136, 22.748], [8.689, 9.891, 24.515], [8.686, 6.396, 24.522], [7.624, 0.669, 18.736], [-0.2, 1.544, 19.3], [4.726, 1.139, 24.136], [3.476, 4.646, 22.554], [7.318, 6.392, 23.045], [4.903, 0.759, 18.71], [3.614, 8.135, 20.426], [3.476, 1.139, 22.55], [6.202, 4.641, 22.752], [6.225, 6.491, 18.866], [6.201, 1.14, 22.751], [2.228, 2.946, 20.846], [3.432, 6.399, 24.513], [7.968, 2.864, 20.797], [-0.207, 4.472, 19.172], [4.73, 4.64, 24.139], [3.751, 1.157, 20.399], [6.2, 8.14, 22.754], [3.791, 4.694, 20.428], [0.949, 1.139, 22.747], [8.728, 1.14, 22.561], [8.688, 2.89, 24.516], [5.875, 9.89, 24.567], [0.947, 4.642, 22.742], [2.064, 9.888, 23.031], [3.433, 9.891, 24.504], [8.722, 0.982, 20.373], [1.095, 10.031, 19.114], [-0.516, 1.138, 24.142], [8.728, 4.642, 22.562], [4.726, 8.14, 24.14], [0.722, 9.929, 17.198], [-0.516, 4.639, 24.143], [4.841, 6.398, 20.564], [-0.518, 8.137, 24.146], [-0.534, 9.71, 20.244], [0.63, 6.385, 24.566], [7.518, 9.838, 20.951], [0.631, 2.892, 24.559], [4.742, 5.018, 18.363], [4.896, 8.225, 18.785], [3.191, 4.534, 17.02], [2.067, 6.39, 23.034], [7.316, 9.89, 23.044], [3.434, 2.891, 24.504], [8.715, 4.749, 20.438], [5.875, 2.89, 24.563], [4.815, 9.86, 20.863], [2.631, 6.14, 16.153], [7.318, 2.89, 23.042], [8.846, 8.024, 20.372], [2.065, 2.892, 23.029], [-0.43, 6.41, 20.906], [7.597, 4.893, 18.803], [8.729, 8.137, 22.561], [7.495, 6.412, 20.84], [0.93, 6.353, 19.468], [6.11, 9.799, 19.357], [3.476, 8.139, 22.552], [6.79, 6.567, 16.934], [9.06, 5.707, 16.74], [2.609, 6.723, 13.106], [5.104, 6.754, 15.242], [3.133, 0.956, 16.332], [1.723, 8.362, 15.547], [7.108, 9.765, 9.405], [4.587, 2.858, 13.417], [6.216, 2.827, 18.063], [4.431, 3.505, 15.869], [1.694, 3.2, 17.118], [8.697, 9.687, 16.702], [8.412, 0.357, 14.498], [4.743, 8.224, 12.922], [2.34, 1.154, 18.919]]}, "run_times": ["melt and quench of 2 cells with the learned potential PET-MAD, 64 runs (159 atoms): 1,761 to 6,635 s each on 4 vCPUs (AMD EPYC, Intel Xeon).", "r²SCAN relaxation, 123 runs (159 atoms): 126 to 4,817 s each on 16 vCPUs (AMD EPYC, Intel Xeon).", "HSE06 single point, 4 runs (159 atoms): 655 to 1,001 s each on 16 vCPUs (Intel Xeon)."]}